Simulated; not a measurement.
{"title": "SiHCl₃(g) → SiCl₃* + H*, at neighbouring atoms of two dimers in one row (bare Si and bare Si) on otherwise H-covered Si(001)-2×1", "sort": "dissociative adsorption", "process": "epitaxy on Si from the vapour, or its doping, pretreatment or contamination", "equation": "SiHCl₃(g) → SiCl₃* + H*", "surface": "H-covered Si(001)-2×1: rows of dimers, eight to a cell. Each dangling bond bears H, except at the reacting site. The site is neighbouring atoms of two dimers in one row (Si and Si), which are bare. What it costs to uncover a site isn't counted. In the equation, * marks a group on the surface.", "molecules": ["trichlorosilane"], "series": [{"series": "dissociative adsorption, as the cover of the other sites changes (reaction: SiHCl₃(g) → SiCl₃* + H*; crystal: Si; face: (001)-2×1; at neighbouring atoms of two dimers in one row (bare Si and bare Si))", "what_changes": "the cover of the other sites", "here": "H"}, {"series": "dissociative adsorption, as the site changes (reaction: SiHCl₃(g) → SiCl₃* + H*; crystal: Si; face: (001)-2×1; cover of the other sites: H)", "what_changes": "the site", "here": "at neighbouring atoms of two dimers in one row (bare Si and bare Si)"}, {"series": "dissociative adsorption, as the reaction changes (crystal: Si; face: (001)-2×1; cover of the other sites: H; at neighbouring atoms of two dimers in one row (bare Si and bare Si))", "what_changes": "the reaction", "here": "SiHCl₃(g) → SiCl₃* + H*"}], "method": {"slab": "The slab has 7 atomic layers, and was built at the bulk's r²SCAN+rVV10 lattice constants. Its lowest two layers are held, as is the underside's ending of H. The top's reconstruction and cover were chosen, and weren't tested against others. For this record DFT relaxed all but the 64 held atoms of the slab's 158 (Si₁₁₂H₄₆), in a periodic cell of 15.37 by 15.37 Å at 90° (2.36 nm²) that is 27.5 Å high.", "dft": "Plane-wave PAW DFT in our DFT code, with a cutoff of 510 eV (around which the plane waves fade out), the single k-point (0.25, 0.25), Gaussian smearing of 0.02 eV and a dipole correction. Each gas is one molecule in a box, at the same cutoff. Structures were converged on r²SCAN+rVV10's own forces, to 0.03 eV/Å unless a doubt says otherwise, by our optimiser, in which a learned potential only chooses the next point. Each energy is then a single point with a search for lower electronic states, magnetic ones included. The values in HSE06-D3(BJ), rev-vdW-DF2 and RPBE are such single points on r²SCAN+rVV10's structures, and not those methods' own minima or saddles. RPBE has no dispersion term, so can put a state that dispersion binds, as it does a large adsorbed molecule, far too high.", "search": "Paths were searched with the potential PET-MAD (PET-MAD-S 1.6, learned from r²SCAN without spin), with D3(BJ) added. From 2 choices of reacting atoms it relaxed 96 poses with the bonds half made, tried to climb from 2 of them to saddles, and drove the bonds from 10 other starts, and found 10 paths, repeats included. One of the lowest paths was then tried in DFT. Each saddle has a negative curvature in DFT, and was followed down on both sides. A lower path, or another reaction altogether, may exist. Any barrier between the gas and the path's start wasn't searched for in DFT.", "zero_point_terms": "They are harmonic, from the vibrations of 14 atoms at and around the reacting bonds, with all the others held. Each is for r²SCAN+rVV10's own states, and needn't suit a method whose value is between others."}, "known_errors": ["This sort of step missed our check against measurements. Against 3 measured activation energies of hydrides' and HCl's sticking on Si(001) and Ge(001), with zero-point terms added and the lowest of our mechanisms for each, r²SCAN+rVV10 was off by 0.33 eV on average (98% of their mean size), and too low in each. On the same structures the error was 0.26 eV (77%) in HSE06-D3(BJ), 0.21 eV (62%) in rev-vdW-DF2, 0.19 eV (57%) in RPBE. An apparent activation energy of sticking is only a rough measure of the saddle's energy from the gas.", "In 94 random steps of this kind, a second search with two to four times the tries found a path more than 0.1 eV lower, or one with no barrier, in 6, where barriers averaged 1.0 eV. Six slower ones hadn't ended, and neither search can find a mechanism that wasn't among its routes.", "On our structures, mostly of non-metals, VASP's single points repeated 133 of r²SCAN+rVV10's barriers to 0.008 eV on average (1% of their mean size), and 159 reaction energies to 0.012 eV (1%). A finer k-mesh moved such values by under 0.01 eV on average (under 1%), and by 0.17 eV at most.", "Energies are electronic ones, extrapolated to no smearing, with no zero-point, thermal or entropy terms and no spin–orbit coupling. They hold for this slab and coverage, and the slab's size wasn't varied for this case."], "reacting_bonds": {"site_and_mechanism": "SiCl₃ goes to a surface Si atom and H to the other", "bonds_to_form": ["Si159–Si11", "H163–Si15"], "bonds_to_break": ["Si159–H163"]}, "outcome": "One saddle was found on the path.", "values": [{"quantity": "barrier", "definition": "The energy of the saddle less that of the path's start.", "eV": {"r²SCAN+rVV10": 0.13, "HSE06-D3(BJ)": 0.1, "rev-vdW-DF2": -0.03, "RPBE": 0.12}, "agreement": "The slab's 3 methods with dispersion lie on both sides of zero, and span 0.16 eV, or 123% of r²SCAN+rVV10's value.", "zero_point_term_to_add_eV": {"r²SCAN+rVV10": -0.05}}, {"quantity": "saddle's energy from the gas", "definition": "The energy of the saddle less that of the reactants apart. It's negative where the saddle lies below the gas's level.", "eV": {"r²SCAN+rVV10": -0.23, "HSE06-D3(BJ)": -0.44, "rev-vdW-DF2": -0.43, "RPBE": 0.31}, "agreement": "The slab's 3 methods with dispersion agree on the sign, and span 0.21 eV, or 91% of r²SCAN+rVV10's value. RPBE, without dispersion, has the opposite sign to r²SCAN+rVV10.", "zero_point_term_to_add_eV": {"r²SCAN+rVV10": -0.05}}, {"quantity": "reverse barrier", "definition": "The energy of the saddle less that of the path's end.", "eV": {"r²SCAN+rVV10": 2.42, "HSE06-D3(BJ)": 2.43, "rev-vdW-DF2": 2.22, "RPBE": 2.17}, "agreement": "The slab's 3 methods with dispersion span 0.21 eV, or 9% of r²SCAN+rVV10's value.", "zero_point_term_to_add_eV": {"r²SCAN+rVV10": -0.07}}, {"quantity": "largest rise", "definition": "Each method's own largest rise from one state to a later one, between the reactants and the products, among the states that it calculated. In r²SCAN+rVV10 it's from the path's start to the saddle.", "eV": {"r²SCAN+rVV10": 0.13, "HSE06-D3(BJ)": 0.1, "rev-vdW-DF2": 0.0, "RPBE": 0.31}, "agreement": "The slab's 3 methods with dispersion span 0.13 eV, or 100% of r²SCAN+rVV10's value.", "zero_point_term_to_add_eV": {"r²SCAN+rVV10": -0.05}}, {"quantity": "adsorption energy", "definition": "The energy of the path's start less that of the reactants apart. It's negative where the gas binds, before it reacts. Only places near the reacting sites were searched.", "eV": {"r²SCAN+rVV10": -0.36, "HSE06-D3(BJ)": -0.54, "rev-vdW-DF2": -0.4, "RPBE": 0.19}, "agreement": "The slab's 3 methods with dispersion agree on the sign, and span 0.18 eV, or 50% of r²SCAN+rVV10's value. RPBE, without dispersion, has the opposite sign to r²SCAN+rVV10.", "zero_point_term_to_add_eV": {"r²SCAN+rVV10": 0.0}}, {"quantity": "reaction energy", "definition": "The energy of the path's end less that of the reactants apart. It's negative where the step releases energy. The product is the minimum in which this path ends, and may not be the lowest.", "eV": {"r²SCAN+rVV10": -2.65, "HSE06-D3(BJ)": -2.87, "rev-vdW-DF2": -2.65, "RPBE": -1.86}, "agreement": "The slab's 3 methods with dispersion agree on the sign, and span 0.22 eV, or 8% of r²SCAN+rVV10's value. RPBE, without dispersion, has the same sign as r²SCAN+rVV10.", "zero_point_term_to_add_eV": {"r²SCAN+rVV10": 0.02}}], "rate_constants": {"about": "log₁₀ of rates in s⁻¹ over one saddle at one site, by harmonic transition-state theory. Each takes its method's energies, and r²SCAN+rVV10's quantum vibrations of the atoms that the zero-point terms cover, with those under 50 cm⁻¹ raised to that. The spread is that of the methods with dispersion. It isn't the whole error, since tunnelling, other paths, anharmonic motion and the other atoms' entropy are left out. None is given where a barrier is too low for the theory, or from a molecule that the method binds by under 3kT. They haven't been checked against measurements, and aren't rates of growth or etching.", "tables": [{"of": "From the gas over the saddle. It's for a free site and an ideal gas at 1 Torr, and holds while adsorbed molecules mostly desorb again. None is given where they would mostly fill the site.", "rates": [{"celsius": 400, "log10_per_second": {"r²SCAN+rVV10": 3.2, "HSE06-D3(BJ)": null, "rev-vdW-DF2": null, "RPBE": -0.8}}, {"celsius": 600, "log10_per_second": {"r²SCAN+rVV10": 3.0, "HSE06-D3(BJ)": 4.2, "rev-vdW-DF2": 4.1, "RPBE": -0.1}, "spread_in_decades": 1.2}, {"celsius": 800, "log10_per_second": {"r²SCAN+rVV10": 2.9, "HSE06-D3(BJ)": 3.9, "rev-vdW-DF2": 3.8, "RPBE": 0.3}, "spread_in_decades": 1.0}, {"celsius": 1000, "log10_per_second": {"r²SCAN+rVV10": 2.8, "HSE06-D3(BJ)": 3.7, "rev-vdW-DF2": 3.6, "RPBE": 0.7}, "spread_in_decades": 0.9}]}, {"of": "From the path's start over the saddle. The molecule can desorb instead, so this doesn't rank gases by how readily they react.", "rates": [{"celsius": 400, "log10_per_second": {"r²SCAN+rVV10": 11.8, "HSE06-D3(BJ)": 12.0, "rev-vdW-DF2": null, "RPBE": null}}, {"celsius": 600, "log10_per_second": {"r²SCAN+rVV10": 11.9, "HSE06-D3(BJ)": 12.1, "rev-vdW-DF2": null, "RPBE": null}}, {"celsius": 800, "log10_per_second": {"r²SCAN+rVV10": 12.0, "HSE06-D3(BJ)": 12.2, "rev-vdW-DF2": null, "RPBE": null}}, {"celsius": 1000, "log10_per_second": {"r²SCAN+rVV10": 12.1, "HSE06-D3(BJ)": 12.3, "rev-vdW-DF2": null, "RPBE": null}}]}, {"of": "Backwards from the path's end over the saddle.", "rates": [{"celsius": 400, "log10_per_second": {"r²SCAN+rVV10": -4.2, "HSE06-D3(BJ)": -4.3, "rev-vdW-DF2": -2.7, "RPBE": -2.4}, "spread_in_decades": 1.6}, {"celsius": 600, "log10_per_second": {"r²SCAN+rVV10": -0.1, "HSE06-D3(BJ)": -0.2, "rev-vdW-DF2": 1.0, "RPBE": 1.3}, "spread_in_decades": 1.2}, {"celsius": 800, "log10_per_second": {"r²SCAN+rVV10": 2.4, "HSE06-D3(BJ)": 2.4, "rev-vdW-DF2": 3.4, "RPBE": 3.6}, "spread_in_decades": 1.0}, {"celsius": 1000, "log10_per_second": {"r²SCAN+rVV10": 4.2, "HSE06-D3(BJ)": 4.2, "rev-vdW-DF2": 5.0, "RPBE": 5.2}, "spread_in_decades": 0.8}]}]}, "states": {"about": "All of these are r²SCAN+rVV10's, unless a key names another method. An atom's number is its place in the cell, and a bonded neighbour is any atom within about 1.3 times the sum of the covalent radii, which at a saddle can be a mere contact. Energies count from the surface before the step, with any arriving gas far away. An imaginary wavenumber is from DFT's curvature along a direction that the optimiser's model gave, so its size is a lower limit. Stiff vibrations are the harmonic ones above 1300 cm⁻¹, of the atoms around the reacting bonds alone. Bader's charges are left out where their basins were doubtful, and on a slab with covalent bonds between like atoms, where their signs can mislead. Löwdin's are on another scale, and are too positive by the electrons that their orbitals miss, as their mean shows. Atoms' moments are Hirshfeld's. A slab's gap and edges are those of the whole thin slab at its k-points, surface states and underside included, so they aren't the material's own. Those points omit Γ, so they can overstate even the slab's gap, and serve only to compare states. Where a molecule has no bound empty level, its LUMO is a state of its box. The dipole is the whole cell's, and is positive where its positive end is on top.", "in_order": [{"state": "the surface before the step", "is": "a minimum", "stiff_vibrations_per_cm": [2157, 2160], "bonded_neighbours_Å": {"Si11": "Si27 2.34, Si23 2.34, Si12 2.40", "Si15": "Si31 2.34, Si27 2.34, Si16 2.40"}, "loewdin_charges_e": {"Si11": 0.03, "Si15": 0.02, "mean of all atoms": 0.04}, "moments_muB": {"cell": 0.0, "Si15": -0.57, "Si11": 0.57}, "gap_eV": {"r²SCAN+rVV10": 1.24, "HSE06-D3(BJ)": 1.55}, "band_edges_from_the_vacuum_eV": {"r²SCAN+rVV10": {"highest_filled": -5.13, "lowest_empty": -3.89}, "HSE06-D3(BJ)": {"highest_filled": -5.3, "lowest_empty": -3.74}}, "dipole_e_Å": 0.19}, {"state": "the arriving gas", "is": "a molecule of SiHCl₃", "lengths_Å": {"Si159–H163": 1.47}, "stiff_vibrations_per_cm": [2303], "bonded_neighbours_Å": {"Si159": "H163 1.47, Cl162 2.03, Cl160 2.03, Cl161 2.03", "H163": "Si159 1.47"}, "loewdin_charges_e": {"Si159": 1.09, "H163": -0.08, "mean of all atoms": 0.07}, "homo_lumo_gap_eV": {"r²SCAN+rVV10": 7.45, "HSE06-D3(BJ)": 8.21}}, {"state": "the path's start", "is": "a minimum", "energy_eV": -0.36, "lengths_Å": {"Si159–Si11": 3.62, "H163–Si15": 2.84, "Si159–H163": 1.47}, "stiff_vibrations_per_cm": [2153, 2155, 2264], "bonded_neighbours_Å": {"Si11": "Si27 2.34, Si23 2.34, Si12 2.40", "Si15": "Si27 2.34, Si31 2.34, Si16 2.40", "Si159": "H163 1.47, Cl162 2.03, Cl160 2.03, Cl161 2.04", "H163": "Si159 1.47"}, "loewdin_charges_e": {"Si11": 0.01, "Si15": 0.01, "Si159": 1.05, "H163": -0.1, "mean of all atoms": 0.04}, "moments_muB": {"cell": 0.0, "Si15": -0.51, "Si11": 0.49}, "gap_eV": {"r²SCAN+rVV10": 1.23, "HSE06-D3(BJ)": 1.55}, "dipole_e_Å": 0.08}, {"state": "the saddle", "is": "a saddle", "energy_eV": -0.23, "lengths_Å": {"Si159–Si11": 3.05, "H163–Si15": 2.17, "Si159–H163": 1.52}, "angles_deg": {"H163–Si159–Si11": 62, "Si159–H163–Si15": 150}, "imaginary_wavenumber_per_cm": 314, "stiff_vibrations_per_cm": [1851, 2157, 2161], "bonded_neighbours_Å": {"Si11": "Si27 2.33, Si23 2.36, Si12 2.40", "Si15": "Si27 2.32, Si31 2.36, Si16 2.39", "Si159": "H163 1.52, Cl161 2.05, Cl160 2.05, Cl162 2.06", "H163": "Si159 1.52"}, "loewdin_charges_e": {"Si11": 0.0, "Si15": 0.05, "Si159": 0.98, "H163": -0.1, "mean of all atoms": 0.04}, "moments_muB": {"cell": 0.0, "Si15": -0.29, "Si11": 0.26}, "gap_eV": {"r²SCAN+rVV10": 1.08, "HSE06-D3(BJ)": 1.37}, "dipole_e_Å": -0.12}, {"state": "the path's end", "is": "a minimum", "energy_eV": -2.65, "lengths_Å": {"Si159–Si11": 2.33, "H163–Si15": 1.49, "Si159–H163": 3.62}, "stiff_vibrations_per_cm": [2162, 2171, 2177], "bonded_neighbours_Å": {"Si11": "Si159 2.33, Si27 2.36, Si23 2.36, Si12 2.41", "Si15": "H163 1.49, Si31 2.35, Si27 2.36, Si16 2.41", "Si159": "Cl160 2.05, Cl162 2.05, Cl161 2.06, Si11 2.33", "H163": "Si15 1.49"}, "loewdin_charges_e": {"Si11": -0.03, "Si15": 0.15, "Si159": 0.92, "H163": -0.04, "mean of all atoms": 0.04}, "gap_eV": {"r²SCAN+rVV10": 1.97, "HSE06-D3(BJ)": 2.43}, "dipole_e_Å": -0.01}]}, "structures": {"about": "Positions in Å of the reacting groups and the atoms that hold them, with the vacuum along +z. The slab is periodic in its plane, so two bonded atoms may be printed a cell apart. The minima and saddles are r²SCAN+rVV10's.", "the path's start": "Si11 8.43 7.68 14.90; Si12 10.83 7.68 14.98; Si15 8.43 11.54 14.92; Si16 10.82 11.54 14.98; Si23 7.79 5.75 13.75; Si27 7.77 9.61 13.78; Si31 7.79 13.47 13.75; Si159 7.90 9.39 18.05; Cl160 8.24 7.56 18.88; Cl161 6.00 9.47 17.33; Cl162 8.13 10.82 19.48; H163 8.86 9.63 16.97", "the saddle": "Si11 8.44 7.75 14.95; Si12 10.84 7.70 14.97; Si15 8.46 11.48 14.88; Si16 10.85 11.53 14.96; Si23 7.79 5.78 13.81; Si27 7.77 9.60 13.71; Si31 7.79 13.46 13.79; Si159 7.87 9.22 17.56; Cl160 8.59 7.50 18.42; Cl161 5.87 9.07 17.14; Cl162 8.03 10.61 19.07; H163 8.54 9.98 16.44", "the path's end": "Si11 8.44 7.70 14.95; Si12 10.85 7.68 14.97; Si15 8.42 11.55 14.99; Si16 10.82 11.54 14.99; Si23 7.78 5.75 13.79; Si27 7.81 9.63 13.76; Si31 7.80 13.46 13.76; Si159 7.69 8.03 17.13; Cl160 7.33 6.30 18.16; Cl161 5.96 9.13 17.14; Cl162 9.09 9.11 18.18; H163 7.87 11.56 16.38"}, "run_times": ["relaxations with the learned potential PET-MAD and D3(BJ) (158 atoms): 51 s on 8 vCPUs (AMD EPYC).", "r²SCAN+rVV10 relaxation in our DFT code, with the learned potential PET-MAD choosing the steps, 8 runs (158 to 163 atoms): 43 to 877 s each on 16 vCPUs (AMD EPYC, Intel Xeon).", "r²SCAN+rVV10 single point in our DFT code, with a search for lower electronic states, 11 runs (158 to 163 atoms): 191 to 1,039 s each on 16 vCPUs (AMD EPYC, Intel Xeon).", "search for the step's paths with the learned potential PET-MAD and D3(BJ) (163 atoms): 2,145 s on 16 vCPUs (Intel Xeon).", "r²SCAN+rVV10 relaxation of a molecule in our DFT code, with the learned potential PET-MAD choosing the steps (5 atoms): 15 s on 8 vCPUs (AMD EPYC).", "r²SCAN+rVV10 single point of a molecule in our DFT code, with a search for lower electronic states (5 atoms): 18 s on 8 vCPUs (AMD EPYC).", "r²SCAN+rVV10 search for saddles and their ends in our DFT code, with the learned potential PET-MAD choosing the steps (163 atoms): 2,190 s on 16 vCPUs (Intel Xeon).", "rev-vdW-DF2 single point of a molecule in our DFT code, with a search for lower electronic states (5 atoms): 12 s on 8 vCPUs (AMD EPYC).", "RPBE single point of a molecule in our DFT code, with a search for lower electronic states (5 atoms): 7 s on 8 vCPUs (AMD EPYC).", "HSE06-D3(BJ) single point of a molecule in our DFT code, with a search for lower electronic states (5 atoms): 16 s on 8 vCPUs (AMD EPYC).", "rev-vdW-DF2 single point in our DFT code, with a search for lower electronic states (158 atoms): 150 s on 16 vCPUs (AMD EPYC).", "RPBE single point in our DFT code, with a search for lower electronic states (158 atoms): 111 s on 16 vCPUs (AMD EPYC).", "HSE06-D3(BJ) single point in our DFT code, with a search for lower electronic states (158 atoms): 21 s on one H200.", "rev-vdW-DF2 single points on 3 structures in our DFT code, with a search for lower electronic states (163 atoms): 786 s on 16 vCPUs (Intel Xeon).", "RPBE single points on 3 structures in our DFT code, with a search for lower electronic states (163 atoms): 966 s on 16 vCPUs (Intel Xeon).", "HSE06-D3(BJ) single points on 3 structures in our DFT code, with a search for lower electronic states (163 atoms): 79 s on one H100.", "r²SCAN+rVV10 force constants by finite differences in our DFT code, 4 runs (158 to 163 atoms): 1,417 to 4,944 s each on 16 vCPUs (AMD EPYC).", "r²SCAN+rVV10 force constants by finite differences in our DFT code (5 atoms): 65 s on 8 vCPUs (AMD EPYC)."]}